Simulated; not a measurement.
{"material": "amorphous GeO₂", "defect": "interstitial F", "method": "These results are calculated by density functional theory, in the hybrid HSE06 unless a key names another functional. The film is modelled by 6 periodic cells, with no surface, which were chosen from 11 for a low energy and a wide gap. First the learned potential PET-MAD-S 1.6 quenched them from the melt at about 60 K/ps, with springs to keep hot anions from pairing. r²SCAN then aged each by keeping whichever of over 100 local disturbances lowered it, and r²SCAN+rVV10 relaxed it to zero stress. Plain r²SCAN then relaxed its atoms once more. Each site is a random hollow of a cell. The film only relaxes about the defect, and isn't melted or annealed with it, so an impurity that was there during growth may be bonded otherwise. The search can move the defect by a bond or more, and to another place at each charge. Our plane-wave PAW DFT code relaxed each charge at fixed volume and spin, first in r²SCAN (500 eV) from distorted starts and from the neighbouring charges' structures, and then in HSE06 (450 eV) from the best of those, at the k-point (¼, ¼, ¼), with Γ too for the band edges. Spin–orbit coupling and zero-point motion are left out. Charged cells have Kumagai and Oba's correction, and vertical levels that of Gake et al., both in our own code, with the film's dielectric constants from perturbation theory in r²SCAN, at Γ in one to three of its cells.", "known_error": "In our tests, mostly on vacancies, H and main-group guests in oxides and nitrides, a site's thermodynamic level in HSE06 moved by 0.05 eV in VASP at the same structures (root mean square), by 0.2 in a cell four times as large, and by 0.2 with 60% more starts, which moved a mean of six sites by 0.1. Most hardly moved, and a few by 1 eV or more. Those starts moved HSE06's vertical levels by 0.4 eV, and formation energies in both HSE06 and r²SCAN by 0.2, apart from two sites in Si₃N₄. Where we compared them, HSE06's gaps of such cells lay from about 1.5 eV under measured ones (SiO₂ and AlN) to about 1 over (Nb₂O₅), so whether a level near an edge is in a real film's gap isn't settled.", "check_against_measurements": "In HSE06, eleven vertical levels in amorphous oxides were 0.9 eV from measured absorption, photoemission and detrapping energies (root mean square), which misses our bar of 0.6, though an absorption also has the attraction that these leave out. The error in a change was 1.2 eV, against 2.1 for predicting none. HSE06's thermodynamic levels in two silicate glasses failed against redox potentials in melts: under 80% of pairs were in order, and changes were worse than predicting none. A melt compensates each charge and these cells don't, and the errors follow the defect's charge, by about 1 eV for each unit.", "definitions": "A level is the Fermi level at which two relaxed charges are equal in energy, whatever barrier lies between them. A vertical level keeps the atoms of its first charge, and has no attraction between electron and hole. Each method's edges are its own highest filled and lowest empty levels of the same cell with nothing added. They can be tail states, and they and the film's own traps can lie on the miscoordinated atoms that a fast quench leaves. U is the level at which a charge gains an electron less that at which it loses one. It is given only at sites where every carrier is on or beside the defect, so its mean needn't be the difference of the mean levels. A carrier counts as spread if under about half of it lies in a sphere of 15 atoms' volume. So small a cell can't hold a shallow, hydrogen-like state. A state with no unpaired electron is spin-restricted. Each method has its own state of each charge, which is the lowest that it found, except that one with a spread carrier has to be 0.7 eV lower to count, and one with a carrier trapped elsewhere 0.5 eV. Charges that weren't tried can be lower, as the film itself can trap further carriers. A bond is any contact within 0.45 Å of the covalent radii's sum that no third atom bridges at over 80°. Formation energies have the Fermi level at the method's own valence edge, and exchange atoms with F₂ molecules. They leave out what the glass itself gained, where undoing the defect shows a gain. An atom's spin or share is that in its Voronoi cell.", "charges_tried": ["0", "−1"], "site": "1 of 6", "place_angstrom": [4.27, 0.72, 5.17], "the_host_cells_atoms_by_number_of_bonds_in_r2scan": {"Ge": {"4": 36}, "O": {"2": 72}}, "structure_before_relaxing_made_from_the_r2scan_host": {"lattice_angstrom": [[11.444, -0.068, -0.373], [-0.068, 12.42, 0.459], [-0.373, 0.459, 12.699]], "positions_angstrom": {"Ge1": [3.76, 1.46, 8.54], "Ge2": [0.64, 10.19, 10.14], "Ge3": [9.76, 11.11, 5.65], "Ge4": [7.08, 12.01, 9.67], "Ge5": [5.91, 4.74, 8.58], "Ge6": [6.96, 0.12, 1.42], "Ge7": [3.32, 8.8, 7.38], "Ge8": [0.88, 7.41, 3.14], "Ge9": [10.49, 8.45, 7.55], "Ge10": [5.76, 1.45, 11.22], "Ge11": [6.03, 5.96, 5.7], "Ge12": [4.54, 4.21, 11.34], "Ge13": [0.27, 11.69, 3.42], "Ge14": [8.16, 3.76, 5.12], "Ge15": [1.44, 3.83, 12.11], "Ge16": [4.86, 7.42, 12.42], "Ge17": [2.68, 9.98, 2.54], "Ge18": [5.54, 9.24, 9.69], "Ge19": [11.09, 4.19, 6.23], "Ge20": [-0.17, 1.21, 6.78], "Ge21": [9.24, 10.26, 10.93], "Ge22": [9.39, 7.96, 2.38], "Ge23": [6.57, 2.08, 7.36], "Ge24": [7.41, 10.18, 3.67], "Ge25": [11.04, 1.77, 0.88], "Ge26": [1.26, 6.89, 6.11], "Ge27": [7.54, 7.35, 8.1], "Ge28": [8.21, 2.91, 2.11], "Ge29": [0.89, 6.27, 0.23], "Ge30": [9.81, 11.58, 0.73], "Ge31": [2.2, 9.34, 12.5], "Ge32": [4.9, 8.51, 4.62], "Ge33": [7.41, 5.89, 1.35], "Ge34": [0.74, 2.91, 9.08], "Ge35": [9.13, 7.42, 12.09], "Ge36": [1.94, 11.64, 7.79], "O37": [2.0, 11.35, 3.38], "O38": [0.73, 11.54, 9.04], "O39": [10.75, 7.72, 3.42], "O40": [8.85, 8.56, 10.79], "O41": [8.56, 11.0, 12.35], "O42": [9.99, 7.98, 0.74], "O43": [-0.13, 2.69, 5.87], "O44": [2.2, 10.05, 10.9], "O45": [10.34, 1.03, 12.32], "O46": [4.0, 8.82, 8.98], "O47": [7.2, 0.84, 10.44], "O48": [-0.19, 7.68, 6.62], "O49": [9.27, 7.39, 8.2], "O50": [3.12, 3.36, 11.92], "O51": [4.82, 2.18, 7.36], "O52": [8.93, 3.19, 3.67], "O53": [0.53, 3.16, 10.78], "O54": [8.59, 9.48, 2.59], "O55": [8.43, 6.52, 2.62], "O56": [9.79, 12.65, 6.44], "O57": [5.65, 8.4, 11.22], "O58": [6.99, 0.42, 7.7], "O59": [0.75, 5.27, 5.72], "O60": [0.22, 4.37, 8.26], "O61": [11.0, 10.74, 1.7], "O62": [6.97, 1.68, 2.2], "O63": [11.59, 8.7, 8.89], "O64": [5.23, 5.09, 7.0], "O65": [6.9, 4.88, 4.66], "O66": [10.4, 6.26, 11.86], "O67": [4.81, 5.71, 12.12], "O68": [1.22, 12.79, 6.71], "O69": [9.61, 2.77, 1.06], "O70": [6.83, 8.86, 8.59], "O71": [6.88, 6.09, 9.13], "O72": [2.57, 7.23, 7.22], "O73": [4.83, 6.77, 4.71], "O74": [4.55, 9.16, 6.2], "O75": [8.69, -0.15, 1.33], "O76": [0.0, 0.98, 2.76], "O77": [1.9, 7.39, 4.55], "O78": [6.58, 8.83, 4.34], "O79": [4.05, 9.3, 3.34], "O80": [2.1, 10.03, 7.13], "O81": [0.99, 2.8, 0.84], "O82": [7.37, 2.39, 5.86], "O83": [7.71, 6.5, 12.42], "O84": [2.35, 2.47, 8.58], "O85": [0.73, 8.37, 12.38], "O86": [6.99, 3.35, 8.51], "O87": [9.37, 4.56, 6.12], "O88": [4.39, 1.25, 10.16], "O89": [9.79, 9.9, 6.9], "O90": [6.29, 11.24, 2.87], "O91": [8.56, 11.1, 9.56], "O92": [7.15, 7.08, 6.42], "O93": [11.1, 10.93, 4.53], "O94": [5.89, 3.14, 11.66], "O95": [1.48, 8.75, 2.23], "O96": [4.52, 4.48, 9.6], "O97": [3.01, 10.24, 0.84], "O98": [10.94, 10.61, 10.99], "O99": [3.29, 8.02, 12.79], "O100": [8.21, 11.12, 4.89], "O101": [0.92, 6.08, 1.99], "O102": [5.96, 0.07, 0.0], "O103": [3.44, 12.25, 8.41], "O104": [5.73, 10.94, 10.03], "O105": [7.15, 4.21, 1.62], "O106": [1.58, 5.57, 12.19], "O107": [-0.32, 1.65, 8.48], "O108": [6.05, 6.98, 1.27], "F109": [4.27, 0.72, 5.17]}}, "gap_in_hse06_ev": 5.41, "gap_in_r2scan_ev": 4.13, "levels": [{"charges": "0/−1", "above_valence_edge_in_hse06_ev": 1.66, "below_conduction_edge_in_hse06_ev": 3.74, "above_valence_edge_in_r2scan_ev": 0.85, "notes_on_hse06": ["Here the spin changes on the atoms beside the F, and hardly on the F itself."]}], "vertical_levels": [{"from_charge": "0", "to_charge": "−1", "above_valence_edge_in_hse06_ev": 3.9, "below_conduction_edge_in_hse06_ev": 1.51}], "states_in_hse06": [{"charge": "0", "unpaired_electrons": 1, "carriers": "on or beside the defect", "lowest_of_the_charges_tried_at_fermi_levels": "below 1.66 eV", "formation_energy_in_hse06_ev": -0.28, "formation_energy_in_r2scan_ev": -0.56, "bonds_of_the_added_F": "Ge at 1.72 Å", "atoms_with_most_spin": [{"atom": "O82", "spin": 0.83, "from_the_added_atom_angstrom": 2.6, "bonds": "Ge at 1.82, Ge at 2.06 Å"}, {"atom": "O86", "spin": 0.13, "from_the_added_atom_angstrom": 3.1, "bonds": "Ge at 1.78, Ge at 1.80 Å"}], "other_minima": [{"uncorrected_energy_over_this_in_hse06_ev": -0.18, "unpaired_electrons": 1, "carriers": "some trapped elsewhere in the film"}], "unpaired_electrons_tried_in_either_method": [1], "starts": {"HSE06": 2, "r²SCAN": 23}, "largest_force_ev_per_angstrom": 0.032, "relaxed_positions_of_atoms_that_moved_over_0.15_angstrom": {"Ge1": [3.61, 1.39, 8.79], "Ge4": [7.01, 12.03, 9.52], "Ge5": [5.81, 4.67, 8.42], "Ge9": [10.52, 8.29, 7.53], "Ge14": [8.39, 3.85, 5.16], "Ge23": [6.34, 1.95, 7.1], "Ge26": [1.37, 6.78, 6.14], "Ge34": [0.6, 2.86, 9.22], "O38": [0.67, 11.41, 8.91], "O43": [-0.25, 2.66, 5.99], "O47": [7.01, 0.92, 10.22], "O48": [-0.14, 7.41, 6.69], "O51": [4.75, 2.23, 7.81], "O53": [0.41, 3.19, 10.9], "O56": [9.84, 12.52, 6.55], "O58": [6.86, 0.33, 7.5], "O59": [1.08, 5.09, 5.91], "O60": [0.09, 4.31, 8.37], "O64": [5.03, 5.21, 6.94], "O65": [6.9, 4.66, 4.83], "O71": [6.84, 5.96, 9.02], "O73": [4.94, 6.73, 4.56], "O80": [2.22, 10.09, 7.0], "O82": [8.19, 2.48, 6.34], "O84": [2.23, 2.42, 8.79], "O86": [6.96, 3.39, 7.98], "O87": [9.62, 4.85, 5.88], "O88": [4.15, 1.09, 10.42], "O89": [9.87, 9.71, 6.78], "O102": [6.08, -0.04, -0.01], "O107": [-0.39, 1.57, 8.59], "F109": [5.85, 1.93, 5.45]}}, {"charge": "−1", "unpaired_electrons": 0, "lowest_of_the_charges_tried_at_fermi_levels": "above 1.66 eV", "formation_energy_in_hse06_ev": 1.38, "formation_energy_in_r2scan_ev": 0.29, "correction_included_in_hse06_ev": 0.21, "bonds_of_the_added_F": "Ge at 1.75 Å", "unpaired_electrons_tried_in_either_method": [0], "starts": {"HSE06": 1, "r²SCAN": 18}, "largest_force_ev_per_angstrom": 0.01, "relaxed_positions_of_atoms_that_moved_over_0.15_angstrom": {"Ge2": [0.67, 10.31, 9.83], "Ge7": [3.29, 8.53, 7.51], "Ge9": [10.47, 8.3, 7.5], "Ge19": [10.96, 4.0, 6.36], "Ge20": [-0.09, 0.95, 7.08], "Ge21": [9.36, 10.34, 10.84], "Ge23": [6.46, 2.01, 7.28], "Ge26": [1.27, 6.59, 6.2], "Ge31": [2.21, 9.36, 12.32], "Ge36": [2.2, 11.57, 7.41], "O37": [2.05, 11.44, 3.2], "O38": [0.72, 11.51, 8.6], "O41": [8.73, 11.06, 12.29], "O43": [-0.44, 2.44, 6.17], "O44": [2.16, 10.06, 10.73], "O46": [4.12, 8.46, 9.04], "O48": [-0.16, 7.39, 6.72], "O56": [9.89, 12.34, 6.76], "O57": [5.83, 8.43, 11.23], "O59": [0.74, 4.97, 5.86], "O60": [0.03, 4.26, 8.4], "O63": [11.42, 8.74, 8.88], "O67": [4.92, 5.74, 11.97], "O68": [1.31, 12.94, 6.71], "O72": [2.57, 6.94, 7.31], "O73": [4.96, 6.81, 4.53], "O74": [4.48, 8.89, 6.3], "O77": [1.85, 7.14, 4.65], "O78": [6.54, 9.1, 4.6], "O80": [2.07, 9.75, 7.53], "O82": [7.27, 2.31, 5.78], "O86": [6.9, 3.31, 8.38], "O89": [9.7, 9.55, 6.57], "O93": [11.27, 10.98, 4.6], "O95": [1.38, 8.83, 2.5], "O98": [11.03, 10.76, 10.75], "O99": [3.31, 8.03, 12.48], "O100": [8.4, 11.27, 4.76], "O103": [3.32, 12.2, 8.62], "O104": [5.69, 10.86, 9.89], "O107": [-0.24, 1.49, 8.76], "F109": [3.34, -0.96, 5.56]}}]}